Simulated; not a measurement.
{"formula": "LaSbO4", "space_group": "I4_1/a", "property": "spin–orbit splittings at the band edges", "method": {"name": "r²SCAN with spin–orbit coupling", "program": "dft", "known_error": "In our tests on 11 semiconductors with no atom heavier than tellurium, r²SCAN's split-off energies were typically 5% under the measured ones (in Carrier and Wei, arXiv:cond-mat/0403409), while its gaps are usually too narrow, and its spin splittings have had only one test against measurement (Sakano et al., arXiv:1205.3005)."}, "notes": ["The bands, and so the gap, were made self-consistent with spin–orbit coupling, with no atom moved.", "The crystal has an inversion, which with time reversal keeps every level twofold, so no band's spins are split.", "Coordinates of k are in the reciprocal axes of the conventional cell.", "The remaining notes are on the crystal's structure and ground state.", "The gap in r²SCAN is typically 20 to 30% too narrow, by our tests."], "caution": "The crystal's structure or ground state is in some doubt; see the notes after the results.", "values": {"r²SCAN_gap_without_the_coupling_eV": 3.49, "r²SCAN_gap_with_the_coupling_eV": 3.49, "valence_top_at": "near k = (0.02, 0.36, 0.99)", "conduction_bottom_at": "Γ", "valence_spin_splitting_meV": 0, "valence_spin_splitting_coefficient_α_eV_Å": 0, "conduction_spin_splitting_meV": 0, "conduction_spin_splitting_coefficient_α_eV_Å": 0}, "structure": {"origin_choice": 2, "cell": {"a": 5.425, "c": 11.72}, "sites": [["La", "4a", 0, 0.25, 0.125], ["Sb", "4b", 0, 0.25, 0.625], ["O", "16f", 0.1647, 0.0039, 0.7102]], "relaxed_in": "r²SCAN", "starting_structure": "a calculated one from the Alexandria database"}, "ground_state": {"method": "r²SCAN", "program": "dft", "energy_above_hull_meV_per_atom": 52, "magnetic_order": "none"}, "notes_on_the_results": {"notes": ["Without the coupling, neither edge is a threefold level that lies clear of the other bands, so no split-off energy is given.", "The remaining notes are on the crystal's structure and ground state.", "The crystal lies 52 meV per atom above another structure of this formula, one from the Materials Project in space group P2_1/c."]}, "run_times": {"this_property": ["r²SCAN+SOC single point with band energies (12 atoms, 75 k-points, with a search for the band edges over many further k-points): 13 s on 16 vCPUs (Intel Xeon)."]}}